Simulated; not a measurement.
{"formula": "Rb2PtBr6", "space_group": "Fm-3m", "property": "electric field gradients and quadrupole couplings", "method": {"name": "r²SCAN+rVV10", "program": "dft", "known_error": "In our tests on 74 crystals, 83 quadrupole couplings of various elements lay typically 10% from the measured ones, and within 25% four times in five, though small ones can be far off."}, "notes": ["The gradients are for atoms at rest. Vzz is the tensor's principal value of largest size. A coupling is the size of eQVzz/h, for the isotope's tabulated quadrupole moment Q (Stone, IAEA, INDC(NDS)-0833, 2021).", "Spin–orbit coupling is left out, which can move the gradients at and beside Pt. In our tests it moved some heavy elements' by next to nothing, and Bi's in Bi₂Se₃ by over half.", "The remaining notes are on the crystal's structure and ground state.", "In our tests on compounds of Rh, Ir, Pd, Pt or Au with oxygen or a halogen, the gap in r²SCAN+rVV10 was typically 30 to 50% narrower than HSE06's, which may itself be too wide."], "structure": {"cell": {"a": 10.348}, "sites": [["Rb", "8c", 0.25, 0.25, 0.25], ["Pt", "4a", 0, 0, 0], ["Br", "24e", 0.2399, 0, 0]], "relaxed_in": "r²SCAN+rVV10", "starting_structure": "a calculated one, made by putting other elements into a structure from the Materials Project or the Crystallography Open Database and relaxing it with the learned potential PET-OMat"}, "values": {"sites": {"Rb": {"Vzz_1e21_V_per_m2": 0.0}, "Pt": {"Vzz_1e21_V_per_m2": 0.0}, "Br": {"Vzz_1e21_V_per_m2": 56.0, "asymmetry": 0.0, "Vzz_axis": "along ⟨100⟩ (towards a neighbouring Pt)", "isotope": "79Br", "quadrupole_coupling_size_MHz": 418, "highest_NQR_line_MHz": 209}}}, "ground_state": {"method": "r²SCAN+rVV10", "program": "dft", "energy_above_hull_meV_per_atom": 0, "magnetic_order": "none"}, "notes_on_the_results": {"notes": ["Among the atoms of Br, Vzz lies along 3 different directions.", "By Löwdin's projections, Br's p orbital along the axis of Vzz holds 1.48 electrons, and the two across it 1.96 each on average. These counts move charge from anions to cations, so they compare only between sites with like neighbours, and to about 0.03 electron. In our tests such counts followed large changes of a gradient, but not always those of about 10%."]}, "run_times": {"this_property": ["r²SCAN+rVV10 single point with electric field gradients (9 atoms, 5×5×5 k-mesh): 20 s on 4 vCPUs (Intel Xeon).", "r²SCAN+rVV10 single point (9 atoms, 5×5×5 k-mesh): 20 s on 4 vCPUs (Intel Xeon).", "Together these used 2.7 vCPU-minutes."]}}